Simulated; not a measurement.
{"series": "Ions by the loss of NMe2 from SnMe(NMe2)ₙ, in the gas", "what_changes": "the number of NMe2 ligands, n", "about": "These values are gathered from the members' own records, and the series may have further members that aren't given here. A pair of members is compared in the methods that have both. The methods disagree on it if two put it in opposite orders, each by more than any stated margin, and it's otherwise too close to tell if one is within that margin. Signs are counted likewise. A percentage is null where the mean size is within the margin. Agreement between methods doesn't show that they're right.", "quantities": [{"quantity": "the threshold at 0 K of dissociative attachment, with the electron on what is lost, in eV", "methods_and_checks": ["A threshold is the least energy that an electron has to bring for the parts at rest, with no barrier or resonance calculated, and a negative one means that the step gives out energy. Single points in PySCF, in a triple-zeta basis with diffuse functions (quadruple zeta for CCSD(T)), on ωB97X-D3(BJ) structures, with a shared spin–orbit shift and, unless the value is vertical, zero-point energy. A member may never have been made. Each ion has the lowest form that any start reached. Other isomers weren't searched for, and may lie lower. Thresholds of attachment aren't checked against measurements."], "members": [{"member": "e⁻ + SnMe(NMe2) → SnMe + NMe2⁻", "ωB97M-V": 2.2, "PBE0-D3(BJ)": 2.21, "r²SCAN-D4": 2.17, "B2GP-PLYP-D3(BJ)": 2.33, "CCSD(T)": 2.31}, {"member": "e⁻ + SnMe(NMe2)2 → SnMe(NMe2) + NMe2⁻", "ωB97M-V": 0.54, "PBE0-D3(BJ)": 0.62, "r²SCAN-D4": 0.62, "B2GP-PLYP-D3(BJ)": 0.55}, {"member": "e⁻ + SnMe(NMe2)3 → SnMe(NMe2)2 + NMe2⁻", "ωB97M-V": 2.08, "PBE0-D3(BJ)": 1.94, "r²SCAN-D4": 1.69, "B2GP-PLYP-D3(BJ)": 2.08}], "agreement": {"margin": 0.05, "all methods": {"on_each_member's_sign": {"agree": 3, "disagree": 0}, "on_each_pair's_order": {"agree": 3, "disagree": 0}}, "PBE0-D3(BJ) against ωB97M-V": {"on_each_member's_sign": {"agree": 3, "disagree": 0}, "on_each_pair's_order": {"agree": 3, "disagree": 0}, "mean_difference": -0.0167, "mean_absolute_difference_as_percent_of_the_mean_size": 4.8, "mean_absolute_difference_in_changes_between_members_as_percent_of_their_mean_size": 13.3}, "r²SCAN-D4 against ωB97M-V": {"on_each_member's_sign": {"agree": 3, "disagree": 0}, "on_each_pair's_order": {"agree": 3, "disagree": 0}, "mean_difference": -0.113, "mean_absolute_difference_as_percent_of_the_mean_size": 10.4, "mean_absolute_difference_in_changes_between_members_as_percent_of_their_mean_size": 28.3}, "B2GP-PLYP-D3(BJ) against ωB97M-V": {"on_each_member's_sign": {"agree": 3, "disagree": 0}, "on_each_pair's_order": {"agree": 3, "disagree": 0}, "mean_difference": 0.0467, "mean_absolute_difference_as_percent_of_the_mean_size": 2.9, "mean_absolute_difference_in_changes_between_members_as_percent_of_their_mean_size": 7.8}}}, {"quantity": "the threshold at 0 K of dissociative ionisation, in eV", "methods_and_checks": ["A threshold is the least energy that an electron has to bring for the parts at rest, with no barrier or resonance calculated, and a negative one means that the step gives out energy. Single points in PySCF, in a triple-zeta basis with diffuse functions (quadruple zeta for CCSD(T)), on ωB97X-D3(BJ) structures, with a shared spin–orbit shift and, unless the value is vertical, zero-point energy. A member may never have been made. Each ion has the lowest form that any start reached. Other isomers weren't searched for, and may lie lower. The check that follows covers only the members that are marked as within it. On 16 measured thresholds of dissociative ionisation (of halomethanes, three hydrides and three carbonyls), ωB97M-V is off by a mean of 0.25 eV (2.1%), which passes the limit of 3% that was set beforehand, as do its trends."], "members": [{"member": "e⁻ + SnMe(NMe2) → SnMe⁺ + NMe2 + 2 e⁻", "ωB97M-V": 9.39, "PBE0-D3(BJ)": 9.39, "r²SCAN-D4": 9.44, "B2GP-PLYP-D3(BJ)": 9.51, "CCSD(T)": 9.6}, {"member": "e⁻ + SnMe(NMe2)2 → SnMe(NMe2)⁺ + NMe2 + 2 e⁻", "ωB97M-V": 8.51, "PBE0-D3(BJ)": 8.37, "r²SCAN-D4": 8.35, "B2GP-PLYP-D3(BJ)": 8.53}, {"member": "e⁻ + SnMe(NMe2)3 → SnMe(NMe2)2⁺ + NMe2 + 2 e⁻", "ωB97M-V": 8.61, "PBE0-D3(BJ)": 8.42, "r²SCAN-D4": 8.3, "B2GP-PLYP-D3(BJ)": 8.53}], "agreement": {"margin": 0.05, "all methods": {"on_each_member's_sign": {"agree": 3, "disagree": 0}, "on_each_pair's_order": {"agree": 2, "disagree": 0, "too_close_to_tell": 1}}, "PBE0-D3(BJ) against ωB97M-V": {"on_each_member's_sign": {"agree": 3, "disagree": 0}, "on_each_pair's_order": {"agree": 2, "disagree": 0, "too_close_to_tell": 1}, "mean_difference": -0.11, "mean_absolute_difference_as_percent_of_the_mean_size": 1.2, "mean_absolute_difference_in_changes_between_members_as_percent_of_their_mean_size": 21.6}, "r²SCAN-D4 against ωB97M-V": {"on_each_member's_sign": {"agree": 3, "disagree": 0}, "on_each_pair's_order": {"agree": 2, "disagree": 0, "too_close_to_tell": 1}, "mean_difference": -0.14, "mean_absolute_difference_as_percent_of_the_mean_size": 2.0, "mean_absolute_difference_in_changes_between_members_as_percent_of_their_mean_size": 40.9}, "B2GP-PLYP-D3(BJ) against ωB97M-V": {"on_each_member's_sign": {"agree": 3, "disagree": 0}, "on_each_pair's_order": {"agree": 2, "disagree": 0, "too_close_to_tell": 1}, "mean_difference": 0.02, "mean_absolute_difference_as_percent_of_the_mean_size": 0.8, "mean_absolute_difference_in_changes_between_members_as_percent_of_their_mean_size": 22.7}}}, {"quantity": "the threshold at 0 K of dissociative attachment, with the electron on what remains, in eV", "methods_and_checks": ["A threshold is the least energy that an electron has to bring for the parts at rest, with no barrier or resonance calculated, and a negative one means that the step gives out energy. Single points in PySCF, in a triple-zeta basis with diffuse functions (quadruple zeta for CCSD(T)), on ωB97X-D3(BJ) structures, with a shared spin–orbit shift and, unless the value is vertical, zero-point energy. A member may never have been made. Each ion has the lowest form that any start reached. Other isomers weren't searched for, and may lie lower. Thresholds of attachment aren't checked against measurements."], "members": [{"member": "e⁻ + SnMe(NMe2) → SnMe⁻ + NMe2", "ωB97M-V": 1.85, "PBE0-D3(BJ)": 1.67, "r²SCAN-D4": 1.53, "B2GP-PLYP-D3(BJ)": 1.95, "CCSD(T)": 1.9}, {"member": "e⁻ + SnMe(NMe2)2 → SnMe(NMe2)⁻ + NMe2", "ωB97M-V": 0.57, "PBE0-D3(BJ)": 0.53, "r²SCAN-D4": 0.48, "B2GP-PLYP-D3(BJ)": 0.63}, {"member": "e⁻ + SnMe(NMe2)3 → SnMe(NMe2)2⁻ + NMe2", "ωB97M-V": 0.55, "PBE0-D3(BJ)": 0.5, "r²SCAN-D4": 0.28, "B2GP-PLYP-D3(BJ)": 0.61}], "agreement": {"margin": 0.05, "all methods": {"on_each_member's_sign": {"agree": 3, "disagree": 0}, "on_each_pair's_order": {"agree": 2, "disagree": 0, "too_close_to_tell": 1}}, "PBE0-D3(BJ) against ωB97M-V": {"on_each_member's_sign": {"agree": 3, "disagree": 0}, "on_each_pair's_order": {"agree": 2, "disagree": 0, "too_close_to_tell": 1}, "mean_difference": -0.09, "mean_absolute_difference_as_percent_of_the_mean_size": 9.1, "mean_absolute_difference_in_changes_between_members_as_percent_of_their_mean_size": 10.8}, "r²SCAN-D4 against ωB97M-V": {"on_each_member's_sign": {"agree": 3, "disagree": 0}, "on_each_pair's_order": {"agree": 2, "disagree": 0, "too_close_to_tell": 1}, "mean_difference": -0.227, "mean_absolute_difference_as_percent_of_the_mean_size": 22.9, "mean_absolute_difference_in_changes_between_members_as_percent_of_their_mean_size": 17.7}, "B2GP-PLYP-D3(BJ) against ωB97M-V": {"on_each_member's_sign": {"agree": 3, "disagree": 0}, "on_each_pair's_order": {"agree": 2, "disagree": 0, "too_close_to_tell": 1}, "mean_difference": 0.0733, "mean_absolute_difference_as_percent_of_the_mean_size": 7.4, "mean_absolute_difference_in_changes_between_members_as_percent_of_their_mean_size": 3.1}}}]}